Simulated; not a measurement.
{"formula": "C14H6CaCuN2O8", "space_group": "P2_1/c", "property": "orbital make-up of the electronic states", "method": {"name": "r²SCAN+rVV10, with Löwdin's projections of the states", "program": "our DFT code", "known_error": "In our tests on 61 crystals, our DFT code and VASP agreed within 0.05 eV on a centre and 1 point on a share nine times in ten, but another choice of orbitals often changes a share by 10 to 60% of itself, and typically moves a centre by 0.1 eV, or by 0.3 for an early metal's d and 0.7 for a metal's p."}, "notes": ["Our DFT code projects the states on free atoms' orbitals, made orthogonal by Löwdin's method, and our own script averages over energy, so counts and shares are approximate.", "A shell's centre is the mean energy of the middle 80% of its filled states, over all its element's atoms, and its marks are the means around their 10% and 90% points. Its count includes its share of the bonds, so a formally empty shell has one too.", "Energies are from the valence-band top, and states are counted down to −12 eV. A shell may have gaps between its marks, so its centre is a mean and needn't be a level. Weight in a distant band can pull a mark far out, and the centre too.", "The shares of the highest filled and the lowest empty state are means over any states that are degenerate with them. Those within 0.3 eV can differ, since a flatter band nearby can outweigh that state.", "The rest of the states lies in shells that aren't named, such as most elements' outer s, or in no orbital, as between the atoms. Most metals' empty p shells aren't projected on, so their neighbours' counts and shares take in part of that weight.", "The empty d shell of Ca is projected on for the shares, and not for the counts.", "The d shell of Ca is wide enough to take in part of the neighbours' states, so its weight in the filled states can be too high.", "The remaining notes are on the crystal's structure and ground state.", "r²SCAN binds monovalent Cu in oxides too weakly against divalent Cu and the metal, by about 0.1 eV for each Cu atom in our test against measurement. So it makes Cu₂O unstable against CuO and Cu, though the real one is stable.", "Without a U, the gap in r²SCAN+rVV10 of a compound with moments on an open d shell can be several times too narrow.", "r²SCAN+rVV10 can choose the wrong magnetic order, or give one to a crystal that really has none."], "caution": "Some of these results are doubtful; see the notes after them.", "values": {"filled_shells": {"Cu 3d": {"electrons_per_atom": 9.3, "centre_eV": -2.35, "lower_mark_eV": -4.7, "upper_mark_eV": -1.1}, "C 2p": {"electrons_per_atom": 2.4, "centre_eV": -5.65, "lower_mark_eV": -9.8, "upper_mark_eV": -1.9}, "O 2p": {"electrons_per_atom": 4.7, "centre_eV": -3.49, "lower_mark_eV": -7.3, "upper_mark_eV": -1.0}, "N 2p": {"electrons_per_atom": 3.4, "centre_eV": -5.33, "lower_mark_eV": -9.3, "upper_mark_eV": -2.2}, "H 1s": {"electrons_per_atom": 0.7, "centre_eV": -6.48, "lower_mark_eV": -10.6, "upper_mark_eV": -3.5}}, "shares_within_0.3_eV_of_the_valence_band_top_percent": {"O 2p": 37, "Cu 3d": 32, "N 2p": 17, "C 2p": 5, "H 1s": 1, "the rest": 8}, "shares_within_0.3_eV_of_the_conduction_band_bottom_percent": {"Cu 3d": 57, "O 2p": 19, "N 2p": 11, "C 2p": 4, "H 1s": 1, "the rest": 8}, "shares_of_the_highest_filled_state_percent": {"O 2p": 37, "Cu 3d": 31, "N 2p": 18, "C 2p": 5, "H 1s": 1, "the rest": 8}, "shares_of_the_lowest_empty_state_percent": {"Cu 3d": 58, "O 2p": 19, "N 2p": 11, "C 2p": 3, "H 1s": 1, "the rest": 9}, "other_spins_edge_below_the_valence_band_top_eV": 0.57, "other_spins_edge_above_the_conduction_band_bottom_eV": 0.29, "top_and_bottom_have_opposite_spins": true}, "structure": {"cell": {"a": 4.845, "b": 15.169, "c": 9.469, "beta": 105.25}, "sites": [["Ca", "2a", 0, 0, 0], ["Cu", "2d", 0.5, 0, 0.5], ["C", "4e", 0.1515, 0.0199, 0.6792], ["C", "4e", 0.1823, 0.1856, 0.7264], ["C", "4e", 0.2598, 0.1109, 0.6622], ["C", "4e", 0.2806, 0.2331, 0.192], ["C", "4e", 0.4404, 0.642, 0.4456], ["C", "4e", 0.4605, 0.2294, 0.0991], ["C", "4e", 0.4645, 0.6923, 0.9574], ["O", "4e", 0.0268, 0.5089, 0.7489], ["O", "4e", 0.2285, 0.6411, 0.499], ["O", "4e", 0.2431, 0.5414, 0.1114], ["O", "4e", 0.4176, 0.0762, 0.0735], ["N", "4e", 0.4327, 0.1151, 0.5722], ["H", "4e", 0.0432, 0.1795, 0.7989], ["H", "4e", 0.2181, 0.1721, 0.2346], ["H", "4e", 0.3246, 0.6915, 0.0297]], "relaxed_in": "r²SCAN+rVV10", "starting_structure": "a measured one from the Crystallography Open Database"}, "ground_state": {"method": "r²SCAN+rVV10", "program": "our DFT code", "energy_above_hull_meV_per_atom": 191, "magnetic_order": "ferromagnetic", "kind_of_order_is_decided_in_this_method": false}, "notes_on_the_results": {"notes": ["What a shell has below the lowest energy that is counted, as in the 2s bands of N, O and F, is left out, so its count can be short. That limit may run through a band here, so the marks and centres of H 1s may depend on it.", "The remaining notes are on the crystal's structure and ground state.", "The magnetic order is undecided, since the lowest states are too close to rank with confidence."]}, "run_times": {"this_property": ["Our DFT code, r²SCAN+rVV10 single point with density of states, 2 runs (64 atoms, 54 k-points, 288-point k-mesh for the density of states, spin-polarised): 8.0 to 10 min each on 16 vCPUs (AMD EPYC).", "Of these, the runs added for the analysis of the shells (methods run: r²SCAN+rVV10) used 2.7 vCPU-hours.", "Of these, the runs added for the analysis of the band edges (methods run: r²SCAN+rVV10) used 2.1 vCPU-hours.", "A calculation may also rest on runs that weren't added for it."]}}